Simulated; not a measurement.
{"material": "amorphous SiO₂/largely crystalline HfO₂ with an oxide layer of 75% Li and 25% Ga", "family": "dipole layers between amorphous silica and largely crystalline hafnia", "design": {"dopant": "Li", "codopant": "Ga", "share": 25}, "added_cations_1e14_per_cm2": {"Ga": 1.81, "Li": 5.44}, "method": "Learned potentials made this structure. NEP89 quenched the two films, and PET-MAD relaxed them, and then, with every mass set to 25 u, melted the middle of the stack at 5000 K, held it at 3200 K for 4.5 ps, cooled it to 1400 K in 9 ps and then to 100 K, and relaxed it. r²SCAN at 500 eV (PAW, Γ point, dipole correction) then relaxed it for up to 12 steps, towards 0.12 eV/Å. Atoms tagged 0 stayed where the potentials put them, and those tagged 2 moved as one body. The undoped stacks' and crystalline oxides' values were calculated beforehand in the DFT code, with the same PAW files. A threshold shift is the vacuum step of a blank, which is the same stack with a layer of HfO₂, less this stack's.", "check_against_measurements": "This method missed its check: for six elements, differences between mean shifts were 0.32 V off, where 0.25 was allowed and predicting no change gives 0.44. That supports a large change's direction, and not its size. The other quantities are unchecked. No measured shift was compared for Ga. No measured shift was compared for Li.", "limits": "There is no silicon channel, gate metal or fixed charge, and the layer was put at the interface by hand. The potentials have no explicit long-range electrostatics. PET-MAD's energies favour large dipoles more than r²SCAN's do, so it probably exaggerates differences between layers. The slab's free faces can set its gap. The melt's height is fixed by an assumed volume for each oxide, which the added thickness mostly repeats.", "note": "This is one small glass. Its step scatters from glass to glass by 0.6 to 1.2 V, depending on the layer, so only the mean of many is a prediction. A state's shares are as the DFT code divides it among the atoms, and another division would give other shares.", "zero_of_the_shifts": "The blank only adds HfO₂ to HfO₂, which should shift nothing, yet its vacuum step lies 0.26 ± 0.05 V from that of the stack with no layer, for an unknown cause. So the zero of these shifts is unsure by about that much, and those from the blank were mostly more negative than the measured ones.", "threshold_shift_of_all_cells_V": {"mean": -0.715, "standard_error": 0.075, "cells": 126, "mean_from_the_stack_with_no_layer": -0.449}, "r2SCAN": {"vacuum_step_hafnia_less_silica_eV": -0.038, "slab_gap_eV": 3.843, "highest_filled_state_shares": {"O": 0.94, "Si": 0.01, "Hf": 0.04, "Ga": 0.0, "Li": 0.01}, "lowest_empty_state_shares": {"O": 0.63, "Si": 0.28, "Hf": 0.02, "Ga": 0.02, "Li": 0.04}, "threshold_shift_V": -1.961, "largest_force_left_eV_per_angstrom": 0.683, "dopants": {"Ga": {"effective_coordination_number": 3.94, "oxygen_bond_angstrom": 1.832, "share_of_its_oxygens_on_Si": 0.62, "share_of_its_oxygens_on_Hf": 0.5}, "Li": {"effective_coordination_number": 2.95, "oxygen_bond_angstrom": 1.983, "share_of_its_oxygens_on_Si": 0.6, "share_of_its_oxygens_on_Hf": 0.47}}, "Si_O_Si_bridges": 38, "oxygens_on_one_Si": 19, "O_O_bonds": 0}, "HSE06_on_that_structure": {"vacuum_step_hafnia_less_silica_eV": -0.131, "slab_gap_eV": 4.875}, "structure_from_the_learned_potentials": {"cell_angstrom": [10.5, 10.5, 28.0], "elements": "O O O O Si O O Si O O O Si O O Si O O Si O O O O O O O O O O Si O Si O Si O O Si O Si O O O O Si O Si O O Si O O Si Si Si O O Si O O O O O Si Si O Si Si O Si Si Si O O O O O O O O O O O Hf Hf O Hf Hf O O O O O O O O O O O O O Hf O Hf O Hf O O O Hf O O O O Hf O O O O O Hf O Hf O Hf Hf Hf Hf Hf Hf Hf Hf O O O Hf Hf O O Hf O O O Hf O Hf O Ga O Ga O Li Li O Li Li O O Li Li", "tags": "10111101010011110011001101001001100010001001010101010111000000010100100111211111222121211122212122222212121112221111221211211111212212222222111211111111111111", "positions_angstrom": [[1.12, 1.987, 10.008], [8.316, 8.392, 5.581], [3.999, 3.604, 15.304], [0.045, 3.2, 12.261], [3.185, 4.802, 14.441], [10.421, 5.573, 13.701], [6.318, 6.711, 5.403], [4.628, 2.069, 15.259], [1.421, 1.264, 5.656], [4.573, 2.04, 9.914], [6.534, 1.057, 6.081], [5.37, 5.598, 6.094], [4.633, 9.862, 10.595], [4.29, 5.356, 9.88], [9.433, 7.575, 10.655], [9.402, 1.116, 10.928], [9.181, 1.003, 5.723], [1.27, 0.757, 8.953], [6.33, 10.078, 13.022], [8.432, 0.828, 13.581], [0.269, 9.429, 5.857], [5.67, 9.144, 5.889], [2.651, 4.971, 17.948], [2.974, 7.483, 9.1], [2.613, 5.385, 7.697], [6.736, 5.428, 12.571], [7.86, 4.992, 8.259], [8.038, 2.604, 7.439], [5.554, 6.344, 13.181], [3.978, 0.631, 5.857], [2.709, 4.539, 6.313], [8.863, 6.111, 10.25], [1.91, 9.015, 12.969], [3.137, 3.019, 6.61], [5.168, 0.045, 8.155], [8.206, 8.943, 8.481], [1.516, 9.805, 9.644], [0.126, 0.5, 6.24], [1.202, 4.577, 5.721], [2.591, 0.856, 8.026], [1.972, 3.987, 13.758], [9.595, 8.329, 7.903], [6.825, 8.054, 6.164], [4.173, 5.363, 13.249], [2.78, 1.459, 6.526], [3.342, 9.646, 13.246], [8.992, 4.563, 5.919], [0.324, 3.989, 13.714], [10.44, 6.802, 5.929], [5.932, 1.988, 14.247], [10.389, 5.257, 6.402], [1.846, 8.245, 10.008], [3.793, 6.082, 8.538], [0.397, 7.514, 9.984], [9.491, 3.595, 9.921], [6.911, 0.596, 14.13], [3.939, 5.173, 5.425], [8.042, 10.459, 7.916], [7.034, 8.044, 7.793], [0.086, 0.824, 7.852], [4.993, 6.322, 7.495], [9.786, 8.22, 6.287], [7.77, 4.099, 6.909], [8.416, 8.791, 10.062], [9.235, 4.966, 9.128], [4.688, 0.548, 9.59], [6.305, 4.276, 6.251], [5.329, 0.082, 6.532], [10.254, 2.493, 10.844], [7.97, 1.132, 6.804], [10.423, 5.112, 8.036], [2.252, 8.085, 11.577], [1.299, 8.119, 14.146], [7.287, 3.284, 18.039], [5.849, 7.013, 22.543], [7.247, 8.338, 17.124], [4.735, 6.811, 18.947], [10.048, 6.979, 19.031], [1.693, 7.246, 17.645], [7.694, 4.623, 15.382], [8.612, 1.762, 20.781], [1.892, 8.759, 22.17], [4.478, 0.01, 21.07], [4.986, 1.981, 16.873], [9.725, 3.512, 21.07], [0.74, 5.434, 18.426], [5.89, 5.256, 20.587], [7.882, 5.733, 17.763], [0.738, 10.115, 12.598], [7.262, 0.146, 18.511], [8.291, 7.008, 22.596], [3.039, 0.01, 22.594], [3.363, 5.26, 20.782], [10.078, 3.265, 14.926], [0.598, 7.012, 22.542], [8.771, 7.252, 14.884], [5.849, 3.509, 22.545], [0.641, 8.758, 20.585], [3.04, 3.509, 22.598], [1.891, 5.259, 22.169], [8.29, 0.009, 22.594], [7.144, 8.758, 22.171], [3.579, 0.882, 15.231], [1.892, 1.757, 22.17], [1.71, 10.276, 17.994], [0.64, 5.26, 20.583], [9.851, 10.394, 18.929], [9.338, 10.19, 12.283], [5.859, 7.047, 14.571], [3.362, 1.761, 20.781], [8.614, 8.759, 20.781], [8.611, 5.261, 20.78], [0.15, 6.958, 15.266], [9.315, 8.067, 12.17], [3.963, 8.757, 16.85], [5.123, 7.452, 12.046], [8.29, 3.511, 22.597], [5.89, 1.752, 20.588], [7.227, 6.642, 16.015], [0.639, 1.751, 20.586], [3.68, 6.829, 17.168], [5.351, 5.64, 16.789], [7.142, 1.758, 22.172], [8.356, 9.981, 17.027], [3.483, 0.135, 17.168], [6.204, 5.122, 18.509], [0.512, 8.696, 18.41], [0.441, 1.577, 18.308], [4.477, 3.511, 21.074], [6.154, 1.712, 18.554], [3.04, 7.009, 22.595], [5.89, 8.757, 20.587], [2.275, 2.102, 17.551], [9.728, 0.01, 21.068], [7.142, 5.259, 22.172], [3.362, 8.76, 20.78], [0.599, 3.512, 22.539], [4.477, 7.012, 21.071], [5.85, 0.011, 22.543], [0.598, 0.01, 22.542], [9.475, 1.642, 16.986], [8.959, 3.77, 16.617], [10.282, 3.569, 18.707], [9.728, 7.01, 21.068], [4.568, 0.264, 18.869], [3.494, 3.414, 17.589], [4.779, 3.5, 18.942], [4.85, 9.269, 12.355], [10.36, 5.361, 16.62], [6.183, 5.605, 10.699], [6.035, 8.902, 18.627], [2.749, 5.981, 15.424], [3.58, 6.525, 11.448], [8.632, 6.297, 13.219], [7.084, 0.147, 15.649], [10.037, 8.758, 16.673], [6.963, 3.94, 13.845], [3.775, 3.581, 10.158]]}, "structure_after_r2SCAN": {"cell_angstrom": [10.5, 10.5, 28.0], "elements": "O O O O Si O O Si O O O Si O O Si O O Si O O O O O O O O O O Si O Si O Si O O Si O Si O O O O Si O Si O O Si O O Si Si Si O O Si O O O O O Si Si O Si Si O Si Si Si O O O O O O O O O O O Hf Hf O Hf Hf O O O O O O O O O O O O O Hf O Hf O Hf O O O Hf O O O O Hf O O O O O Hf O Hf O Hf Hf Hf Hf Hf Hf Hf Hf O O O Hf Hf O O Hf O O O Hf O Hf O Ga O Ga O Li Li O Li Li O O Li Li", "tags": "10111101010011110011001101001001100010001001010101010111000000010100100111211111222121211122212122222212121112221111221211211111212212222222111211111111111111", "positions_angstrom": [[1.081, 1.981, 9.97], [8.316, 8.392, 5.581], [4.904, 3.509, 14.316], [0.346, 3.406, 12.103], [3.835, 4.693, 13.958], [11.156, 5.558, 13.605], [6.318, 6.711, 5.403], [5.397, 2.105, 14.897], [1.421, 1.264, 5.656], [4.941, 2.161, 9.848], [6.534, 1.057, 6.081], [5.37, 5.598, 6.094], [5.769, 10.118, 10.663], [4.334, 5.438, 9.878], [9.583, 7.632, 10.582], [9.53, 1.185, 11.337], [9.181, 1.003, 5.723], [1.27, 0.757, 8.953], [7.034, 9.88, 13.363], [9.209, 0.299, 14.246], [0.269, 9.429, 5.857], [5.67, 9.144, 5.889], [3.442, 4.822, 17.732], [3.046, 7.561, 8.932], [2.613, 5.385, 7.697], [7.246, 5.346, 12.373], [7.86, 4.992, 8.259], [8.038, 2.604, 7.439], [6.124, 6.341, 12.94], [3.978, 0.631, 5.857], [2.709, 4.539, 6.313], [8.935, 6.173, 10.199], [2.5, 8.999, 12.833], [3.137, 3.019, 6.61], [5.168, 0.045, 8.155], [8.206, 8.943, 8.481], [1.505, 9.809, 9.663], [0.126, 0.5, 6.24], [1.202, 4.577, 5.721], [2.591, 0.856, 8.026], [2.596, 3.882, 13.305], [9.595, 8.329, 7.903], [6.825, 8.054, 6.164], [4.63, 5.564, 12.811], [2.78, 1.459, 6.526], [3.978, 9.589, 12.919], [8.992, 4.563, 5.919], [0.965, 3.975, 13.52], [10.44, 6.802, 5.929], [6.843, 1.91, 14.092], [10.389, 5.257, 6.402], [1.957, 8.251, 9.924], [3.793, 6.082, 8.538], [0.538, 7.47, 9.905], [9.444, 3.579, 9.937], [7.571, 0.452, 14.448], [3.939, 5.173, 5.425], [8.042, 10.459, 7.916], [7.034, 8.044, 7.793], [0.086, 0.824, 7.852], [4.993, 6.322, 7.495], [9.786, 8.22, 6.287], [7.77, 4.099, 6.909], [8.466, 8.756, 10.046], [9.235, 4.966, 9.128], [5.271, 0.674, 9.624], [6.305, 4.276, 6.251], [5.329, 0.082, 6.532], [10.32, 2.542, 10.871], [7.97, 1.132, 6.804], [10.423, 5.112, 8.036], [2.565, 8.077, 11.42], [2.029, 8.088, 14.059], [8.063, 3.138, 17.698], [6.7, 6.812, 22.245], [7.964, 8.33, 16.79], [5.522, 6.651, 18.604], [10.886, 6.798, 18.74], [2.366, 7.043, 17.151], [8.472, 4.568, 15.054], [9.463, 1.56, 20.483], [2.743, 8.557, 21.872], [5.329, -0.191, 20.772], [5.617, 2.334, 16.504], [10.576, 3.311, 20.772], [1.502, 5.228, 18.15], [6.741, 5.055, 20.289], [8.575, 5.678, 17.478], [1.312, 10.124, 12.608], [8.144, 0.012, 18.52], [9.142, 6.807, 22.298], [3.89, -0.192, 22.296], [4.214, 5.059, 20.484], [10.855, 3.119, 14.724], [1.449, 6.81, 22.244], [9.5, 7.167, 14.722], [6.7, 3.308, 22.247], [1.492, 8.557, 20.287], [3.89, 3.308, 22.3], [2.742, 5.058, 21.872], [9.141, -0.192, 22.296], [7.995, 8.557, 21.873], [4.513, 0.781, 14.914], [2.743, 1.556, 21.872], [2.505, 10.109, 17.672], [1.491, 5.059, 20.285], [10.673, 10.189, 18.633], [9.89, 10.132, 12.531], [6.42, 6.965, 14.372], [4.213, 1.56, 20.483], [9.465, 8.558, 20.483], [9.462, 5.059, 20.482], [0.896, 6.907, 15.199], [9.687, 8.135, 12.092], [4.632, 8.545, 16.487], [5.868, 7.514, 11.8], [9.141, 3.31, 22.299], [6.741, 1.55, 20.29], [7.919, 6.603, 15.761], [1.49, 1.549, 20.288], [4.431, 6.595, 16.812], [6.075, 5.402, 16.476], [7.993, 1.556, 21.874], [9.154, 9.954, 16.959], [4.237, -0.073, 16.777], [6.952, 4.933, 18.204], [1.352, 8.514, 18.13], [1.22, 1.412, 18.029], [5.328, 3.31, 20.776], [6.945, 1.495, 18.117], [3.89, 6.808, 22.297], [6.741, 8.556, 20.289], [2.988, 1.971, 17.221], [10.579, -0.191, 20.77], [7.993, 5.058, 21.874], [4.213, 8.558, 20.482], [1.45, 3.31, 22.241], [5.328, 6.81, 20.773], [6.701, -0.191, 22.245], [1.449, -0.191, 22.244], [10.205, 1.434, 16.755], [9.66, 3.663, 16.318], [11.075, 3.377, 18.446], [10.579, 6.809, 20.77], [5.374, 0.139, 18.386], [4.239, 3.226, 17.489], [5.601, 3.273, 18.727], [5.651, 9.288, 12.338], [11.048, 5.191, 16.4], [6.81, 5.99, 10.521], [6.799, 8.606, 18.35], [3.458, 5.683, 15.147], [4.022, 6.682, 11.343], [9.306, 6.003, 13.23], [7.423, 0.423, 16.086], [10.76, 8.623, 16.481], [7.427, 3.869, 13.663], [4.396, 3.747, 10.542]]}, "run_times": ["melt and quench of 2 cells with the learned potential PET-MAD, 64 runs (158 atoms): 2,067 to 6,569 s each on 4 vCPUs (AMD EPYC, Intel Xeon).", "r²SCAN relaxation, 126 runs (158 atoms): 96 to 869 s each on 16 vCPUs (AMD EPYC, Intel Xeon).", "HSE06 single point, 4 runs (158 atoms): 362 to 880 s each on 16 vCPUs (AMD EPYC, Intel Xeon)."]}